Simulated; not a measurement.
{"formula": "LaAl12O19", "space_group": "P6_3mc", "property": "phonon spectrum", "method": {"name": "harmonic phonons by finite displacements in r²SCAN", "program": "Our DFT code for the forces and phonopy 4.13 for the interpolation, with our own scripts for the force constants and sums", "known_error": "In our tests of r²SCAN, 11 of 136 crystals with a measured structure had an imaginary mode, and in 7 crystals whose lowest mode was at 20i to 73i cm⁻¹, VASP's lay within 9 cm⁻¹ of it."}, "notes": ["The force constants are from frozen waves at 6 distinct wavevectors, on a superlattice that is at least 11 Å across.", "The k-mesh stands for a supercell 38 Å across, and not the 48 or more that we aim at in a metal, to keep within our limits on one calculation's memory and time.", "Its magnetic state has less symmetry than its space group, as has any distortion that comes with it, which can split modes, and where it makes two kinds of one named point, the softer is listed.", "The electrons are smeared by 0.15 eV, which weakens any anomaly that comes from the Fermi surface.", "The zone's boundary is listed only where a wave doubles the cell.", "The k-points can move a metal's low modes far: in our tests a denser mesh raised one by half in one metal, and made a large imaginary one real in another.", "The spectrum is that of this magnetic state, and weak moments that the real metal lacks could hide an instability.", "A negative frequency is an imaginary one.", "The remaining notes are on the crystal's structure and ground state.", "Without a U, r²SCAN can turn an insulating oxide or halide with moments into a metal.", "r²SCAN can give a metal moments that are too large, or that the real one lacks, and can choose the wrong order."], "caution": "Some of these results are doubtful; see the notes after them.", "values": {"has_imaginary_modes": true, "most_imaginary_frequency_cm-1": -406, "most_imaginary_at": "M", "highest_frequency_cm-1": 859, "optical_frequencies_at_gamma_cm-1": [67, 68, 74, 76, 96, 99, 110, 116, 122, 123, 130, 134, 139, 170, 194, 195, 196, 200, 205, 222, 226, 232, 236, 237, 241, 242, 250, 256, 260, 262, 263, 269, 279, 280, 283, 283, 285, 290, 291, 293, 298, 306, 312, 313, 317, 320, 321, 323, 323, 323, 324, 325, 326, 327, 330, 333, 334, 339, 339, 345, 346, 346, 347, 350, 350, 356, 363, 364, 372, 376, 379, 379, 381, 383, 386, 386, 387, 388, 389, 412, 413, 415, 417, 424, 430, 430, 433, 435, 435, 441, 445, 450, 451, 453, 457, 467, 471, 475, 479, 500, 501, 502, 502, 502, 504, 505, 506, 507, 510, 512, 516, 531, 532, 534, 537, 540, 541, 547, 548, 548, 553, 558, 558, 579, 582, 582, 584, 587, 590, 591, 592, 592, 592, 594, 595, 605, 605, 605, 605, 625, 628, 635, 635, 637, 637, 639, 642, 650, 654, 654, 656, 657, 660, 662, 663, 665, 667, 672, 672, 672, 674, 675, 678, 687, 688, 689, 689, 703, 705, 706, 707, 710, 710, 714, 717, 723, 723, 730, 731, 745, 746, 756, 767, 777, 779, 787, 802, 809, 815], "frequencies_at_zone_boundary_cm-1": {"M": [-406, -406, 83, 83, 99, 104, 108, 109, 157, 168, 172, 178, 183, 195, 198, 203, 211, 213, 215, 218, 221, 222, 231, 236, 237, 242, 256, 256, 258, 273, 274, 281, 283, 284, 289, 291, 300, 302, 303, 306, 308, 313, 313, 315, 318, 320, 324, 330, 331, 334, 336, 337, 339, 342, 347, 347, 348, 350, 356, 358, 359, 359, 364, 365, 369, 370, 370, 374, 377, 378, 382, 382, 384, 389, 398, 401, 402, 402, 403, 409, 412, 415, 417, 417, 419, 420, 425, 425, 428, 431, 433, 437, 441, 448, 448, 453, 453, 455, 456, 462, 463, 466, 469, 470, 472, 472, 478, 485, 489, 490, 494, 496, 499, 507, 512, 515, 518, 520, 521, 522, 526, 529, 534, 535, 549, 551, 559, 561, 563, 563, 566, 566, 575, 575, 579, 583, 596, 596, 598, 600, 607, 608, 616, 616, 622, 622, 623, 625, 626, 627, 632, 633, 634, 635, 637, 641, 656, 657, 660, 663, 667, 669, 673, 676, 676, 679, 682, 685, 689, 692, 698, 698, 712, 713, 719, 720, 729, 730, 743, 750, 752, 760, 771, 773, 787, 788, 799, 799, 831, 832, 857, 857], "L": [-406, -406, 83, 83, 102, 102, 109, 109, 163, 163, 171, 171, 194, 194, 199, 199, 209, 209, 219, 219, 225, 225, 229, 229, 241, 241, 255, 255, 265, 265, 278, 278, 283, 283, 290, 290, 301, 301, 306, 306, 312, 312, 317, 317, 321, 321, 324, 324, 329, 329, 335, 335, 342, 342, 345, 345, 351, 351, 354, 354, 360, 360, 367, 367, 370, 370, 372, 372, 379, 379, 381, 381, 387, 387, 400, 400, 402, 402, 404, 404, 414, 414, 416, 416, 420, 420, 423, 423, 432, 432, 436, 436, 442, 442, 449, 449, 458, 458, 459, 459, 463, 463, 469, 469, 474, 474, 480, 480, 490, 490, 494, 494, 504, 504, 514, 514, 519, 519, 522, 522, 528, 528, 535, 535, 549, 549, 560, 560, 564, 564, 565, 565, 575, 575, 581, 581, 596, 596, 599, 599, 607, 607, 616, 616, 622, 622, 624, 624, 626, 626, 632, 632, 634, 634, 639, 639, 657, 657, 662, 662, 667, 667, 675, 675, 677, 677, 684, 684, 691, 691, 698, 698, 713, 713, 720, 720, 730, 730, 746, 746, 757, 757, 772, 772, 787, 787, 799, 799, 832, 832, 857, 857], "A": [37, 37, 38, 38, 63, 63, 94, 94, 94, 94, 125, 125, 129, 129, 129, 129, 183, 183, 199, 199, 208, 208, 211, 211, 238, 238, 243, 243, 250, 250, 261, 261, 261, 261, 272, 272, 280, 280, 284, 284, 287, 287, 291, 291, 308, 308, 315, 315, 320, 320, 323, 323, 324, 324, 326, 326, 328, 328, 336, 336, 340, 340, 346, 346, 346, 346, 357, 357, 358, 358, 359, 359, 379, 379, 379, 379, 385, 385, 387, 387, 388, 388, 414, 414, 416, 416, 429, 429, 434, 434, 438, 438, 438, 438, 449, 449, 464, 464, 469, 469, 470, 470, 497, 497, 500, 500, 500, 500, 508, 508, 510, 510, 517, 517, 531, 531, 536, 536, 540, 540, 548, 548, 551, 551, 558, 558, 581, 581, 582, 582, 588, 588, 592, 592, 592, 592, 594, 594, 605, 605, 605, 605, 627, 627, 635, 635, 637, 637, 640, 640, 652, 652, 655, 655, 659, 659, 663, 663, 666, 666, 672, 672, 674, 674, 676, 676, 686, 686, 689, 689, 705, 705, 706, 706, 710, 710, 715, 715, 723, 723, 731, 731, 746, 746, 761, 761, 778, 778, 795, 795, 813, 813]}, "dispersion_cm-1": {"(ζ, 0, 0)": {"ζ = 0": [0, 0, 0, 67, 68, 74, 76, 96, 99, 110, 116, 122, 123, 130, 134, 139, 170, "…", 779, 787, 802, 809, 815], "ζ = 1/4*": [-279, -273, 73, 79, 80, 94, 102, 112, 119, 122, 130, 135, 151, 160, 168, "…", 798, 809, 812, 835, 837], "ζ = 1/2": [-406, -406, 83, 83, 99, 104, 108, 109, 157, 168, 172, 178, 183, 195, 198, "…", 799, 831, 832, 857, 857]}, "(ζ, ζ, 0)": {"ζ = 0": [0, 0, 0, 67, 68, 74, 76, 96, 99, 110, 116, 122, 123, 130, 134, 139, 170, "…", 779, 787, 802, 809, 815], "ζ = 1/3*": [-383, -382, 79, 83, 98, 98, 108, 109, 162, 175, 199, 206, 208, 212, 212, "…", 799, 836, 836, 856, 856], "ζ = 1/2": [-406, -406, 83, 83, 99, 104, 108, 109, 157, 168, 172, 178, 183, 195, 198, "…", 799, 831, 832, 857, 857]}, "(0, 0, ζ)": {"ζ = 0": [0, 0, 0, 67, 68, 74, 76, 96, 99, 110, 116, 122, 123, 130, 134, 139, 170, "…", 779, 787, 802, 809, 815], "ζ = 1/4*": [19, 19, 33, 54, 55, 84, 86, 89, 98, 99, 123, 123, 124, 130, 132, "…", 778, 790, 800, 811, 815], "ζ = 1/2": [37, 37, 38, 38, 63, 63, 94, 94, 94, 94, 125, 125, 129, 129, 129, 129, 183, 183, 199, 199, 208, 208, 211, 211, 238, 238, 243, 243, 250, 250, "…", 746, 746, 761, 761, 778, 778, 795, 795, 813, 813]}}, "density_of_states": {"bin_width_cm-1": 50, "percent_of_modes": [0, 2, 3, 3, 6, 7, 10, 10, 9, 7, 8, 7, 9, 8, 5, 4, 2, 0], "percent_imaginary": 1.0}, "mean_frequency_cm-1": null, "zero_point_energy_meV_per_atom": null, "vibrational_entropy_J_per_K_mol_atoms": null, "isochoric_heat_capacity_J_per_K_mol_atoms": null}, "structure": {"cell": {"a": 5.584, "c": 22.158}, "sites": [["La", "2b", "1/3", "2/3", -0.0001], ["Al", "2a", 0, 0, 0.0149], ["Al", "2a", 0, 0, 0.2513], ["Al", "2b", "1/3", "2/3", 0.2781], ["Al", "2b", "1/3", "2/3", 0.4416], ["Al", "2b", "1/3", "2/3", 0.5612], ["Al", "2b", "1/3", "2/3", 0.7244], ["Al", "6c", 0.1673, 0.8327, 0.8593], ["Al", "6c", 0.1692, 0.8308, 0.1438], ["O", "2a", 0, 0, 0.1019], ["O", "2a", 0, 0, 0.3968], ["O", "2b", "1/3", "2/3", 0.1956], ["O", "2b", "1/3", "2/3", 0.8069], ["O", "6c", 0.1545, 0.8455, 0.6985], ["O", "6c", 0.1557, 0.8443, 0.3023], ["O", "6c", 0.1815, 0.8185, 0.5022], ["O", "6c", 0.4968, 0.5032, 0.1028], ["O", "6c", 0.4969, 0.5031, 0.9002]], "relaxed_in": "r²SCAN", "starting_structure": "a calculated one from the Materials Project"}, "ground_state": {"method": "r²SCAN", "program": "our DFT code", "energy_above_hull_meV_per_atom": 68, "magnetic_order": "ferromagnetic", "kind_of_order_is_decided_in_this_method": false}, "notes_on_the_results": {"notes": ["The imaginary modes weren't calculated again with more k-points, although too few can make one where the bands are steep.", "There are imaginary modes at 4 of the 6 wavevectors that were calculated. The lowest calculated mode is 406i cm⁻¹ at M. It has 75% of its kinetic energy on O and 23% on Al, and moves the atoms mostly perpendicular to c. O moves furthest. So in r²SCAN the crystal would distort at 0 K, but that functional can invent such a mode in a magnetic metal. In our test it gave a stable ferromagnet (hcp Co) a mode of about 250i cm⁻¹ in two codes, where PBEsol has a real one at 266 cm⁻¹.", "The sums over the modes don't count as values, since they need every mode to be real. With every imaginary mode, which is 1.0% of all, taken as a real one of the same size, the sums over the zone give a mean frequency of 463 cm⁻¹, a zero-point energy of 86.1 meV per atom, and at 298 K an entropy of 12.5 and a heat capacity of 16.6 J/(K·mol of atoms).", "It's calculated as a metal, without LO–TO splitting, so if the real crystal has a gap, the top of each band of modes may be too low.", "The forces are those of its calculated ferromagnetic order at 0 K.", "The dispersion's lines are in the reciprocal axes of the conventional cell, and run from Γ up to the wave that doubles the primitive cell. A point with * is interpolated, which is least sure for the lowest branches, and can make a real mode imaginary. The moments make some equivalent directions unlike. Each line is only one of those, and its indices don't say which. Only the lowest and the highest modes are listed, and … stands for the rest.", "The remaining notes are on the crystal's structure and ground state.", "The magnetic order is undecided, since the lowest states are too close to rank with confidence.", "A distortion to a lower symmetry strains the crystal by up to 0.6% and shifts atoms by up to 0.08 Å, which is averaged out in the structure that is given.", "The ground state's Fermi level lies about 0.8 eV above a gap of about 5.7 eV, with 2 electrons between them for every 64 atoms."]}, "run_times": {"this_property": ["Our DFT code, r²SCAN single point, 478 runs (spin-polarised): from 1.7 min (64 atoms, 96 k-points) to 8.0 min (128 atoms, 48 k-points) on 16 vCPUs (AMD EPYC), summing to 42 h.", "phonopy, phonon spectrum and thermal properties from given force constants (64 atoms): 9 s on 4 vCPUs (Intel Xeon).", "phonopy, phonon density of states from given force constants (64 atoms): 3 s on 4 vCPUs (Intel Xeon).", "phonopy, phonon dispersion from given force constants (64 atoms): 2 s on 4 vCPUs (Intel Xeon).", "Together these used 677 vCPU-hours."]}}